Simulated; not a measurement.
{"material": "amorphous Sb₄₃Te₅₇", "family": "infrared chalcogenide glasses", "design": {"base": "Sb", "second": "Te", "second_percent": 57, "third": null, "third_percent": 0, "fourth": null, "fourth_percent": 0}, "nominal_atomic_percent": {"Sb": 43.0, "Te": 57.0}, "method": "One cell of this glass, which learned potentials quenched from the melt and DFT then relaxed. One cell's values scatter about the glass's. The melts were cooled under a load, which was chosen to bring six trial glasses near their measured densities. So fast a quench leaves more disorder than a real glass has, and the composition may really crystallise or unmix. VASP then calculated the cells in r²SCAN+rVV10 at one k-point, without spin. A cell counts as relaxed if no force is over 0.15 eV/Å. A learned potential proposes how the ions follow a strain or a field, and directions in which it slides are pinned. That can leave one cell's modulus a fifth too high. The moduli are Voigt's averages, an upper bound. Neighbours are counted within 0.4 Å of the sum of their covalent radii but not across four-membered rings, and their means are over the atoms. The mean bond length averages each kind of bond's median. The formation energy is from the elements' crystals and molecules, whose runs had their own cutoff and k-meshes, with no correction. The electrons' responses are plain r²SCAN's. The spectrum is of independent electrons on a finer mesh, with the empty bands raised by HSE06's shift. Tauc's line is fitted where α is 100,000 to 400,000 per cm. The index is at 1550 nm, from that spectrum alone. The index leaves out the defects' absorption, below the Tauc gap or under 0.25 eV in r²SCAN. A nearly gapless cell's index can be a fifth from the others'.", "check_against_measurements": {"summary": "Against measurements on chalcogenide films and glasses, this method's mean error, and its root-mean-square error in a change, were: density 3% low and 4% (32 cases, and 1 with no value); Young's modulus 14% low and 20% (32 cases); index 7% high and 11% (18 cases); dielectric constant κ 4% high and 24% (8 cases, and 2 with no value); Tauc gap 22% low and 29% (27 cases). Over amorphous materials of all sorts, they were 1% high and 2% for 50 bond lengths, and 1% high and 13% for 53 coordination numbers. Between like materials the Tauc gap did no better than predicting no change. There were too few cases to judge dielectric constant κ. No formation energy or thermal conductivity was compared.", "properties": {"density": {"bar": "met", "least_change_taken_as_resolved": "10%"}, "Young's modulus": {"bar": "missed, with an error in a change of 20%, against a bar of 13% and 44% for predicting no change", "least_change_taken_as_resolved": "22%"}, "refractive index": {"bar": "missed, with an error in a change of 11%, against a bar of 3.5% and 22% for predicting no change", "least_change_taken_as_resolved": "13%"}, "mean bond length": {"bar": "missed, with an error in a change of 2.7% among films, against a bar of 2% and 22% for predicting no change", "least_change_taken_as_resolved": "4%"}, "mean coordination number": {"bar": "missed, with an error in a change of 13% (15% among films), against a bar of 10% and 69% for predicting no change", "least_change_taken_as_resolved": "17%"}}, "failed": {"Tauc gap, between like materials": "an error in a change of 29%, against a bar of 9% and 24% for predicting no change"}}, "atoms_in_the_cell": {"Sb": 42, "Te": 56}, "density_g_per_cm3": 5.839, "youngs_modulus_gpa": 21.657, "mean_coordination": 2.714, "mean_bond_length_angstrom": 2.902, "formation_energy_ev_per_atom": 0.011, "refractive_index": 4.969, "tauc_gap_ev": 0.714, "bulk_modulus_gpa": 18.497, "shear_modulus_gpa": 8.299, "hse06_gap_between_levels_at_gamma_ev": 0.732, "failures": ["It gave no response to a field. Its Born charges missed their sum rule by over 0.1 e an atom, as a stalled run's can, and it is left out."], "structure_from_the_learned_potential": {"cubic_cell_side_angstrom": 14.913, "positions_angstrom": {"Sb": [[9.994, 8.847, 12.336], [0.531, 12.046, 3.526], [13.724, 9.379, 8.358], [14.575, 5.437, 12.674], [13.21, 0.135, 10.735], [14.702, 13.741, 7.15], [11.354, 4.356, 10.756], [9.636, 14.77, 3.848], [2.518, 3.789, 0.12], [5.82, 12.02, 12.955], [9.393, 13.048, 10.973], [3.659, 11.003, 1.507], [12.959, 10.376, 3.253], [10.739, 8.242, 5.918], [13.708, 8.182, 12.071], [5.186, 3.319, 6.29], [2.614, 14.421, 10.856], [7.04, 2.888, 0.743], [9.668, 1.888, 7.64], [10.075, 5.388, 14.077], [4.722, 7.115, 1.856], [1.586, 0.452, 2.31], [6.385, 4.428, 11.713], [12.064, 11.802, 13.998], [9.291, 4.418, 1.864], [2.083, 8.686, 5.143], [2.178, 3.477, 12.153], [6.879, 11.31, 7.679], [13.975, 4.705, 9.581], [7.392, 9.895, 1.459], [5.991, 6.871, 7.121], [6.134, 8.53, 10.904], [9.2, 10.859, 3.535], [11.842, 2.745, 4.561], [3.791, 12.94, 6.742], [6.052, 0.507, 9.665], [12.377, 3.749, 13.41], [0.817, 5.238, 6.814], [5.338, 0.618, 3.125], [2.131, 10.555, 11.795], [0.169, 4.552, 2.83], [3.488, 6.277, 8.492]], "Te": [[10.675, 1.633, 10.416], [7.156, 14.481, 12.361], [0.361, 13.22, 0.925], [12.333, 5.171, 2.943], [4.738, 9.31, 7.911], [6.287, 12.559, 0.861], [12.426, 10.869, 10.893], [5.85, 0.587, 6.473], [3.915, 0.804, 0.602], [14.88, 2.961, 5.279], [2.24, 0.226, 7.551], [4.729, 2.155, 12.204], [11.409, 12.382, 1.957], [0.891, 8.319, 9.953], [7.159, 3.213, 9.233], [12.022, 7.306, 9.247], [11.834, 12.99, 9.032], [8.079, 9.248, 5.79], [3.468, 13.424, 3.776], [7.766, 6.888, 9.308], [3.155, 12.914, 13.39], [7.451, 6.906, 2.577], [0.381, 9.803, 13.861], [14.731, 2.439, 0.978], [8.577, 10.491, 9.796], [3.966, 6.536, 11.268], [8.869, 0.244, 1.019], [1.046, 6.275, 0.124], [11.495, 0.129, 6.481], [9.215, 5.648, 5.927], [14.193, 14.441, 4.426], [4.691, 12.378, 9.672], [0.502, 12.567, 10.538], [7.513, 13.095, 4.524], [3.863, 2.947, 3.775], [8.464, 2.925, 13.199], [11.004, 2.015, 1.315], [14.336, 7.731, 5.837], [3.028, 5.994, 4.947], [14.36, 2.012, 8.685], [7.609, 7.502, 13.192], [10.693, 8.239, 3.077], [3.132, 3.451, 8.244], [11.398, 4.312, 6.96], [0.763, 1.091, 12.651], [4.491, 8.944, 14.547], [5.284, 9.804, 3.504], [8.327, 14.154, 8.504], [9.27, 11.184, 13.75], [1.292, 11.357, 6.741], [8.729, 2.458, 4.578], [1.446, 9.069, 2.444], [11.745, 14.477, 13.321], [11.668, 8.009, 14.482], [11.98, 11.143, 5.744], [5.187, 5.054, 14.723]]}}, "structure_relaxed_by_dft": {"cubic_cell_side_angstrom": 15.163, "positions_angstrom": {"Sb": [[10.172, 9.027, 12.376], [0.776, 12.137, 3.588], [14.091, 9.261, 8.43], [14.85, 5.609, 13.279], [13.331, 15.065, 10.962], [14.278, 13.431, 6.999], [11.317, 4.317, 11.422], [9.641, 14.994, 3.961], [2.758, 3.799, 0.289], [6.069, 12.094, 13.446], [9.338, 13.485, 11.366], [3.859, 11.136, 1.584], [13.066, 11.039, 3.367], [10.946, 8.211, 5.924], [14.093, 8.331, 12.485], [5.326, 3.292, 6.133], [2.452, 14.808, 10.984], [7.243, 2.8, 0.684], [9.826, 2.005, 7.651], [10.124, 5.457, 14.529], [4.968, 7.191, 1.857], [1.499, 0.316, 2.191], [6.519, 4.594, 11.763], [12.365, 11.885, 14.245], [9.52, 4.197, 1.988], [2.068, 8.633, 5.374], [2.386, 3.684, 12.518], [6.834, 11.772, 7.952], [13.786, 5.372, 10.308], [7.597, 9.919, 1.689], [6.272, 7.21, 7.062], [6.186, 8.625, 11.023], [9.301, 11.154, 3.74], [12.373, 2.746, 4.699], [3.39, 13.608, 7.167], [6.106, 0.734, 9.586], [12.566, 3.95, 14.027], [0.954, 4.859, 6.85], [5.268, 0.467, 2.752], [2.265, 10.712, 11.938], [0.273, 4.467, 2.764], [3.658, 6.423, 8.258]], "Te": [[11.044, 1.66, 10.49], [7.043, 14.667, 12.681], [0.451, 13.203, 0.903], [12.731, 5.153, 2.98], [4.9, 9.555, 7.899], [6.476, 12.707, 1.018], [12.739, 10.841, 11.108], [5.66, 0.546, 6.665], [3.77, 0.766, 0.366], [0.08, 2.548, 5.254], [1.589, 0.361, 8.239], [4.893, 2.334, 12.363], [11.425, 12.789, 1.803], [0.911, 8.213, 10.117], [7.182, 3.391, 9.191], [12.059, 7.339, 9.241], [11.933, 13.01, 9.472], [8.457, 9.58, 6.019], [3.472, 13.607, 3.861], [7.918, 7.126, 9.37], [3.347, 12.855, 13.578], [7.709, 6.96, 2.508], [0.655, 9.849, 14.101], [15.057, 2.394, 0.846], [8.431, 10.992, 10.189], [4.145, 6.53, 11.161], [8.964, 0.261, 1.086], [1.011, 6.311, 0.524], [11.628, 0.191, 6.527], [9.588, 5.761, 5.551], [14.406, 14.493, 4.302], [4.692, 12.796, 9.656], [0.518, 12.722, 10.908], [7.481, 13.258, 4.581], [3.872, 2.765, 3.722], [8.693, 3.081, 13.416], [11.215, 1.898, 1.383], [14.594, 7.706, 5.96], [3.197, 6.019, 4.975], [14.241, 3.241, 8.564], [7.776, 7.668, 13.25], [11.397, 8.71, 3.13], [3.278, 3.545, 8.169], [11.695, 4.446, 6.95], [0.848, 1.303, 12.696], [4.686, 9.097, 14.868], [5.455, 9.88, 3.575], [8.474, 14.56, 8.683], [9.567, 11.429, 13.814], [1.219, 11.476, 6.849], [8.634, 2.348, 4.808], [1.582, 9.249, 2.652], [12.18, 14.659, 13.509], [11.864, 8.314, 14.588], [12.216, 11.608, 5.968], [5.33, 5.116, 14.933]]}}, "run_times": ["melt and quench on a learned NEP in LAMMPS, and an anneal on PET-MAD-S 1.6, 6 runs (98 to 102 atoms): 1,034 to 1,215 s each on 4 vCPUs (AMD EPYC).", "r²SCAN+rVV10 relaxation in VASP, 6 runs (98 to 102 atoms): 799 to 2,122 s each on 16 vCPUs (AMD EPYC, Intel Xeon).", "r²SCAN response to a field in VASP (98 atoms): 10,219 s on 16 vCPUs (AMD EPYC).", "r²SCAN+rVV10 elastic constants in VASP, 6 runs (98 to 102 atoms): 957 to 1,372 s each on 16 vCPUs (AMD EPYC, Intel Xeon).", "HSE06 levels in VASP, 4 runs (98 to 102 atoms): 155 to 218 s each on 16 vCPUs (AMD EPYC, Intel Xeon).", "r²SCAN optical spectrum in VASP, 4 runs (98 to 102 atoms): 368 to 546 s each on 16 vCPUs (AMD EPYC, Intel Xeon).", "r²SCAN response to a field in VASP, with no result, 3 runs: 78 to 6,111 s each on 16 vCPUs (AMD EPYC, Intel Xeon)."]}